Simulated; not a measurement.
{"formula": "Ti5Au2Si2", "space_group": "Cmce", "property": "optical response and colour of a metal", "method": {"name": "r²SCAN", "program": "dft", "known_error": "In our tests on 21 metals, its reflectance near 633 nm missed the measured one by 4 percentage points in the median, but by 19 to 28 in copper, TiN and AuAl₂, and in an earlier test by 38 in VN."}, "notes": ["The spectrum is that of independent particles, without local fields or spin–orbit coupling. The free electrons' damping isn't calculated, but taken as 0.1 eV. The transitions between bands are smeared by 0.1 eV, and their lifetimes, which would smooth peaks and dips, are left out.", "A reflectance is a flat surface's at normal incidence, and the colour is that of its mirror reflection in daylight. They and ε are means over polarisations. The film is free-standing and has that mean ε, and the sunlight is AM1.5G. The sphere is far smaller than the wavelength, and a value for a range is a mean over photon energy.", "r²SCAN puts the filled d bands of Au too high, so any transitions from them begin too low, in a true metal by some tenths of an eV.", "The lowest plasmon is taken as the first energy at which ε₁ rises through zero with an ε₂ under 2, or under 5 if that zero is sharp. The strongest peak of energy loss can lie far higher. Over 8 eV ε₁ often grazes zero, so the plasmon can be many eV wide, and another zero could have counted. Its energy hasn't been tested against measurement."], "structure": {"cell": {"a": 13.925, "b": 6.487, "c": 6.549}, "sites": [["Ti", "4a", 0, 0, 0], ["Ti", "16g", 0.1245, 0.1794, 0.3309], ["Au", "8d", 0.2172, 0, 0], ["Si", "8f", 0, 0.1262, 0.6285]], "relaxed_in": "r²SCAN", "starting_structure": "a calculated one from the Alexandria database"}, "values": {"unscreened_plasma_energy_of_free_electrons_eV": 1.95, "least_unscreened_plasma_energy_over_polarisations_eV": 1.33, "polarisation_of_plasmon_and_onset": "along b", "lowest_plasmon_eV": 15.56, "interband_onset_eV": null, "reflectance_percent": {"450 nm": 51, "550 nm": 51, "633 nm": 55, "650 nm": 57}, "permittivity_at_633_nm": {"ε1": -2.9, "ε2": 17}, "interband_ε2": {"0.5 eV": 89, "0.75 eV": 51, "1 eV": 42, "1.25 eV": 34, "1.5 eV": 28, "2 eV": 17, "3 eV": 11, "5 eV": 9.3}, "plasmonic_quality_−ε1/ε2_at_633_nm": 0.17, "colour_CIELAB": {"L*": 77, "a*": 2, "b*": 1, "C*": 2}, "sunlight_absorbed_by_an_opaque_piece_percent": 41, "daylight_through_a_10_nm_film_percent": 27, "width_of_hyperbolic_range_eV": 0.0, "absorption_of_a_small_sphere_in_water_um2_per_um3": {"400 to 700 nm": 17, "700 to 1350 nm": 4.7}, "mean_interband_ε2_from_800_to_2500_nm": 45}, "ground_state": {"method": "r²SCAN", "program": "dft", "energy_above_hull_meV_per_atom": 87, "magnetic_order": "none"}, "notes_on_the_results": {"notes": ["The free electrons' plasma energy is 1.95 eV (1.3 along a, 2.3 along b and 2.1 along c). The plasmon is given for light polarised along b, where the crystal conducts best. That polarisation's ε₁ first rises through zero at 3.63 eV, but with an ε₂ of 8.2 that is too damped to count as a plasmon. The lowest zero that is sharp, or has little loss, is the plasmon at 15.56 eV.", "Up to 8 eV, the mean ε₂ of the transitions between bands has a local peak of 11 at 5.4 eV. For light polarised along b, the ε₂ of the transitions between bands is already over 1 at 0.3 eV, the lowest energy that is looked at, so no onset is given. A clear window, in which it stays under 1 just above the plasmon, is looked for only where the plasmon lies under 5 eV.", "At 633 nm, by axis, ε is 1.6 + 19i along a, −5.6 + 18i along b and −4.6 + 15i along c. Depending on the polarisation, it reflects 52% along a, 59% along b and 56% along c, a contrast of 7 points.", "Between 0.5 and 5 eV, a small sphere of it in water absorbs with its most prominent peak at 4.28 eV, where its cross-section for each volume is 47 μm² per μm³ and ε is −0.41 + 6.9i for the polarisation that absorbs most. The sphere's plasmon needs ε₁ near −3.5 and a small ε₂.", "From 0.38 eV to 3.62 eV, ε₁ is negative for one polarisation and positive for another, and that is the widest of several such stretches. But to count as hyperbolic it has to be larger in size than ε₂ in both, and no such range is 0.05 eV wide. Within that stretch it comes nearest at 0.66 eV, where ε is 13 + 45i along a, −17 + 74i along b and −33 + 65i along c."]}, "run_times": {"this_property": ["r²SCAN single point with independent-particle optics (18 atoms, 200 k-points, 100-point k-mesh for the optics, 245 bands, k·p interpolation between the k-points): 30 s on 16 vCPUs (AMD EPYC)."]}}